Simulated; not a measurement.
{"formula": "C12H10Li2O6", "space_group": "C2/c", "property": "orbital make-up of the electronic states", "method": {"name": "r²SCAN+rVV10, with Löwdin's projections of the states", "program": "our DFT code", "known_error": "In our tests on 61 crystals, our DFT code and VASP agreed within 0.05 eV on a centre and 1 point on a share nine times in ten, but another choice of orbitals often changes a share by 10 to 60% of itself, and typically moves a centre by 0.1 eV, or by 0.3 for an early metal's d and 0.7 for a metal's p."}, "notes": ["Our DFT code projects the states on free atoms' orbitals, made orthogonal by Löwdin's method, and our own script averages over energy, so counts and shares are approximate.", "A shell's centre is the mean energy of the middle 80% of its filled states, over all its element's atoms, and its marks are the means around their 10% and 90% points. Its count includes its share of the bonds, so a formally empty shell has one too.", "What a shell has below the lowest energy that is counted, as in the 2s bands of N, O and F, is left out, so its count can be short.", "Energies are from the valence-band top, and states are counted down to −12 eV. A shell may have gaps between its marks, so its centre is a mean and needn't be a level. Weight in a distant band can pull a mark far out, and the centre too.", "The shares of the highest filled and the lowest empty state are means over any states that are degenerate with them. Those within 0.3 eV can differ, since a flatter band nearby can outweigh that state.", "The rest of the states lies in shells that aren't named, such as most elements' outer s, or in no orbital, as between the atoms. Most metals' empty p shells aren't projected on, so their neighbours' counts and shares take in part of that weight.", "The remaining notes are on the crystal's structure and ground state.", "The gap in r²SCAN+rVV10 is typically 20 to 30% too narrow, by our tests."], "structure": {"cell": {"a": 23.39, "b": 6.6, "c": 7.466, "beta": 91.17}, "sites": [["Li", "8f", 0.0316, 0.1888, 0.4018], ["H", "8f", 0.0587, 0.4623, 0.6408], ["H", "8f", 0.0619, 0.2401, 0.7136], ["H", "8f", 0.1423, 0.3242, 0.3298], ["H", "8f", 0.1584, 0.1277, 0.7851], ["H", "8f", 0.2469, 0.3748, 0.3544], ["C", "8f", 0.0813, 0.1859, 0.0398], ["C", "8f", 0.1442, 0.2225, 0.054], ["C", "8f", 0.1692, 0.2952, 0.2161], ["C", "8f", 0.1779, 0.1827, 0.9087], ["C", "8f", 0.2272, 0.3233, 0.2298], ["C", "8f", 0.2374, 0.2143, 0.918], ["O", "8f", 0.0495, 0.2633, 0.1577], ["O", "8f", 0.0638, 0.3217, 0.6049], ["O", "8f", 0.0615, 0.0826, 0.911]], "relaxed_in": "r²SCAN+rVV10", "starting_structure": "a measured one from the Crystallography Open Database"}, "values": {"filled_shells": {"H 1s": {"electrons_per_atom": 0.6, "centre_eV": -6.31, "lower_mark_eV": -9.5, "upper_mark_eV": -3.3}, "C 2p": {"electrons_per_atom": 2.7, "centre_eV": -5.02, "lower_mark_eV": -9.7, "upper_mark_eV": -1.2}, "O 2p": {"electrons_per_atom": 4.9, "centre_eV": -3.87, "lower_mark_eV": -7.9, "upper_mark_eV": -1.4}}, "shares_within_0.3_eV_of_the_valence_band_top_percent": {"C 2p": 96, "O 2p": 3}, "shares_within_0.3_eV_of_the_conduction_band_bottom_percent": {"C 2p": 81, "O 2p": 15, "the rest": 3}, "shares_of_the_highest_filled_state_percent": {"C 2p": 98, "O 2p": 1}, "shares_of_the_lowest_empty_state_percent": {"C 2p": 79, "O 2p": 17, "H 1s": 1, "the rest": 4}}, "ground_state": {"method": "r²SCAN+rVV10", "program": "our DFT code", "energy_above_hull_meV_per_atom": 117, "magnetic_order": "none"}, "run_times": {"this_property": ["Our DFT code, r²SCAN+rVV10 single point with density of states (60 atoms, 4×4×4 k-mesh, 648-point k-mesh for the density of states): 2.1 min on 16 vCPUs (AMD EPYC)."]}}